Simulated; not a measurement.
{"formula": "BiSbSe3", "space_group": "Pnma", "property": "electric field gradients and quadrupole couplings", "method": {"name": "r²SCAN+rVV10", "program": "dft", "known_error": "In our tests on 74 crystals, 83 quadrupole couplings of various elements lay typically 10% from the measured ones, and within 25% four times in five, though small ones can be far off."}, "notes": ["The gradients are for atoms at rest. Vzz is the tensor's principal value of largest size. A coupling is the size of eQVzz/h, for the isotope's tabulated quadrupole moment Q (Stone, IAEA, INDC(NDS)-0833, 2021, and for Bi arXiv:2503.19488). A site's number counts its element's sites in the structure's order. The gradients are calculated with harder PAW data than usual, which can change the gradients at elements other than Bi by about a tenth.", "Spin–orbit coupling is left out, which can move the gradients at and beside Bi and Sb. In our tests it moved some heavy elements' by next to nothing, and Bi's in Bi₂Se₃ by over half.", "The remaining notes are on the crystal's structure and ground state.", "The ground state's band edges weren't searched for again with spin–orbit coupling, so its gap with that may be too wide. The ground state's two gaps alone don't show whether spin–orbit coupling has inverted the bands.", "Without spin–orbit coupling, the gap in r²SCAN+rVV10 of a compound of Pb, Bi or Po can be far wider than the real one, as it is in PbTe and Bi₂Te₃.", "With spin–orbit coupling a gap in r²SCAN+rVV10 is usually too narrow, unless the bands are inverted, so it needn't be nearer the real one than the gap without."], "caution": "Some of these results are doubtful; see the notes after them.", "structure": {"cell": {"a": 10.868, "b": 4.076, "c": 13.413}, "sites": [["Bi", "4c", 0.163, 0.25, 0.0378], ["Sb", "4c", 0.0363, 0.25, 0.6367], ["Se", "4c", 0.1457, 0.25, 0.4605], ["Se", "4c", 0.3183, 0.25, 0.2102], ["Se", "4c", 0.4741, 0.25, 0.6293]], "relaxed_in": "r²SCAN+rVV10", "starting_structure": "a calculated one from the Alexandria database"}, "values": {"sites": {"Bi": {"Vzz_1e21_V_per_m2": 5.43, "asymmetry": 0.5, "Vzz_axis": "at 71° to its shortest bond (to Se)", "isotope": "209Bi", "quadrupole_coupling_size_MHz": 55.4, "highest_NQR_line_MHz": 9.05}, "Sb": {"Vzz_1e21_V_per_m2": -14.6, "asymmetry": 0.13, "isotope": "121Sb", "quadrupole_coupling_size_MHz": 192, "highest_NQR_line_MHz": 57.4}, "Se1": {"Vzz_1e21_V_per_m2": 14.0, "asymmetry": 0.87}, "Se2": {"Vzz_1e21_V_per_m2": -11.3, "asymmetry": 0.78}, "Se3": {"Vzz_1e21_V_per_m2": -11.1, "asymmetry": 0.06}}}, "ground_state": {"method": "r²SCAN+rVV10", "program": "dft", "energy_above_hull_meV_per_atom": 13, "magnetic_order": "none"}, "notes_on_the_results": {"notes": ["By Löwdin's projections, Bi's p orbital along the axis of Vzz holds 0.77 electrons, and the two across it 0.78 each on average. These counts move charge from anions to cations, so they compare only between sites with like neighbours, and to about 0.03 electron. In our tests an imbalance of under 0.2 electron followed the gradient poorly.", "Where the asymmetry is near 1, Vzz's sign and axis say little.", "The remaining notes are on the crystal's structure and ground state.", "Another structure of this formula, one from the Materials Project in space group Pnma too but with its atoms arranged differently, lies 8 meV per atom below the crystal."]}, "run_times": {"this_property": ["r²SCAN+rVV10 single point with electric field gradients (20 atoms, 72 k-points, 800 eV cutoff): 53 s on 16 vCPUs (AMD EPYC).", "r²SCAN+rVV10 single point (20 atoms, 72 k-points): 21 s on 16 vCPUs (AMD EPYC).", "Together these used 20 vCPU-minutes."]}}